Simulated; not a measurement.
{"material": "ZrNi₂Ga on AlSb(001)", "family": "metallic compounds on III–V and II–VI semiconductors", "design": {"semiconductor": "AlSb", "face": "(001)", "contact": "ZrNi2Ga"}, "name": "ZrNi₂Ga on AlSb(001)", "semiconductor": "AlSb", "semiconductor_face": "(001)", "contact": "ZrNi2Ga", "contact_structure": "relaxed from COD 1522464", "contact_space_group": "Fm-3m", "spin": "none, so any magnetic order is left out", "terminating_element": null, "segregated_element": null, "method": "Periodic cells of alternating semiconductor and contact, each with two interfaces and its own orientation of the contact, which takes the strain. The learned potential PET-MAD chose each cell's endings and arrangement. Our DFT code then relaxed all but the semiconductor's middle in r²SCAN (PAW, 480 eV). A barrier joins r²SCAN's Fermi level to the bulk's HSE06 band edges through the electrostatic potential in that middle, with spin–orbit coupling in the valence edge. It and the interface energy are means of the cell's two interfaces. The interface energy is against the bulk semiconductor and the strained contact, whose strain energy is the learned potential's, at the chemical potentials given, which are in the middle of any range that is left free, and against the pure element for any added atoms. That with no reservoir has each cell at the potentials that favour it least, of those that the two crystals allow. A relaxation has settled once its forces are under 0.12 eV/Å and the next step promises under 0.03 eV, or once they are under 0.35 eV/Å and two steps have gained under 0.03 eV.", "check_against_measurements": {"summary": "This method failed its comparison with measurements on such contacts. Against 47 published barriers of cleanly laid contacts on III–V crystals, nearly all pure metals and two on an antimony-covered face, it was 0.30 eV off (root mean square), and 0.19 eV too low on average. The difference between two contacts on one crystal was 0.22 eV off, which is worse than the 0.17 eV of predicting none, though the difference between two semiconductors under one metal did beat that. These compounds, the ordered alloys and interface energies are unchecked. So these values are this method's, and aren't known to be a real contact's.", "properties": {}}, "notes": ["every interface is clean and at 0 K; the search lets the outer 3 to 4 Å of each crystal mix, which for a reactive metal can take up most or all of the contact, as that may be only 11 Å thick", "the search is short and can miss the lowest arrangement, and the barriers have no image lowering or band bending", "the k-mesh is shifted to leave out the zone's centre, so states at a band's very edge aren't sampled; a negative barrier means that the Fermi level lies in the band, and its size is rough", "VASP supplied the band edges' small steps from the k-mesh to the true extrema, and the spin–orbit shift"], "caution": "Some of these results are doubtful; see the notes after them.", "electron_barrier_eV": 0.84, "hole_barrier_eV": 0.73, "hse06_band_gap_eV": 1.57, "interface_energy_J_per_m2": 0.43, "interface_energy_with_no_reservoir_J_per_m2": 1.03, "values_are": "means over the cells", "cells_without_a_result": 0, "barrier_standard_error_eV": 0.11, "barrier_standard_error_is": "from these cells' scatter", "chemical_potentials_against_the_elements_eV": {"Al": -0.27, "Sb": -0.27, "Zr": -0.72, "Ni": -0.36, "Ga": -0.72}, "cells": [{"contact_face": "(100)", "contact_strains_percent": [1.9, 1.9], "area_angstrom2": 38.2, "formula": "Al16Ga6Ni18Sb16Zr10", "electron_barrier_eV": 0.95, "hole_barrier_eV": 0.62, "interface_energy_J_per_m2": 0.24, "rough_electron_barriers_at_the_semiconductors_upper_and_lower_faces_from_the_field_in_its_middle_eV": [1.11, 0.78], "k_mesh": [4, 4, 1], "largest_force_eV_per_angstrom": 0.1, "relaxation_settled": true, "thickest_mixed_layer_angstrom": 1.9, "contact_atoms": 34, "contact_atoms_over_3.6_angstrom_from_the_semiconductors": 16, "structure_from_the_learned_potential": {"lattice_angstrom": [[4.37, 4.37, 0.0], [-4.37, 4.37, 0.0], [-0.181, 4.333, 36.462]], "species": ["Zr", "Ga", "Ga", "Zr", "Ni", "Ni", "Ni", "Ni", "Al", "Zr", "Zr", "Sb", "Ni", "Ni", "Al", "Sb", "Sb", "Al", "Al", "Sb", "Sb", "Al", "Al", "Sb", "Sb", "Al", "Al", "Sb", "Sb", "Al", "Al", "Sb", "Sb", "Al", "Al", "Sb", "Sb", "Al", "Al", "Sb", "Sb", "Al", "Sb", "Zr", "Zr", "Al", "Ni", "Ni", "Ni", "Ni", "Ga", "Ga", "Zr", "Zr", "Ni", "Ni", "Ni", "Ni", "Ga", "Ga", "Zr", "Zr", "Ni", "Ni", "Ni", "Ni"], "cartesian_positions_angstrom": [[-0.154, 2.477, -16.222], [2.176, 4.539, -16.011], [-2.19, 4.536, -15.993], [-0.1, 6.808, -15.776], [1.862, 2.33, -14.778], [0.015, 0.459, -14.76], [0.172, 4.513, -14.461], [2.201, 6.507, -14.383], [-0.037, 2.392, -13.267], [-2.228, 4.576, -13.056], [2.455, 4.214, -13.01], [0.195, 6.484, -12.656], [-1.738, 2.255, -11.57], [0.011, 4.161, -11.374], [0.732, 1.993, -10.91], [2.305, 4.544, -10.082], [-2.273, 4.237, -10.009], [0.03, 4.41, -8.631], [-0.037, 8.66, -8.354], [0.011, 2.227, -7.0], [-0.007, 6.466, -6.917], [-2.185, 2.185, -5.408], [2.185, 2.185, -5.408], [-2.185, 4.37, -3.863], [2.185, 4.37, -3.863], [0.0, 0.0, -2.318], [0.0, 4.37, -2.318], [0.0, 2.185, -0.772], [0.0, 6.555, -0.772], [2.185, 6.555, 0.772], [2.185, 2.185, 0.772], [-2.185, 4.37, 2.318], [2.185, 4.37, 2.318], [0.0, 0.0, 3.863], [0.0, 4.37, 3.863], [0.0, 2.185, 5.408], [0.0, 6.555, 5.408], [-2.2, 2.162, 6.961], [2.198, 2.162, 6.962], [-1.938, 4.342, 8.5], [1.937, 4.343, 8.502], [-0.0, 0.333, 9.551], [-0.005, 6.697, 11.39], [-2.123, 4.508, 11.475], [2.114, 4.503, 11.48], [0.008, 2.106, 11.639], [2.079, 2.322, 13.011], [-2.06, 2.344, 12.964], [0.0, 4.136, 12.991], [-0.01, 0.023, 13.14], [-2.212, 4.397, 14.496], [2.15, 4.409, 14.495], [0.035, 6.456, 14.425], [-0.009, 2.154, 14.621], [2.121, 6.708, 16.075], [2.336, 2.235, 15.856], [4.273, 4.174, 15.881], [-0.213, 4.382, 16.091], [-0.201, 2.326, 17.531], [-0.047, 6.558, 17.406], [-2.404, 4.546, 17.517], [2.126, 4.368, 17.475], [-0.101, 4.465, 18.932], [4.192, 4.799, 19.1], [1.687, 2.314, 19.114], [2.026, 6.602, 18.933]]}, "structure_relaxed_in_r2scan": {"lattice_angstrom": [[4.37, 4.37, 0.0], [-4.37, 4.37, 0.0], [-0.149, 4.341, 36.468]], "species": ["Zr", "Ga", "Ga", "Zr", "Ni", "Ni", "Ni", "Ni", "Al", "Zr", "Zr", "Sb", "Ni", "Ni", "Al", "Sb", "Sb", "Al", "Al", "Sb", "Sb", "Al", "Al", "Sb", "Sb", "Al", "Al", "Sb", "Sb", "Al", "Al", "Sb", "Sb", "Al", "Al", "Sb", "Sb", "Al", "Al", "Sb", "Sb", "Al", "Sb", "Zr", "Zr", "Al", "Ni", "Ni", "Ni", "Ni", "Ga", "Ga", "Zr", "Zr", "Ni", "Ni", "Ni", "Ni", "Ga", "Ga", "Zr", "Zr", "Ni", "Ni", "Ni", "Ni"], "cartesian_positions_angstrom": [[-0.132, 2.475, -16.204], [2.203, 4.517, -16.011], [-2.17, 4.51, -15.982], [-0.094, 6.824, -15.826], [1.871, 2.311, -14.734], [0.037, 0.472, -14.726], [0.18, 4.513, -14.472], [2.21, 6.459, -14.359], [-0.051, 2.418, -13.246], [-2.222, 4.56, -13.058], [2.438, 4.227, -13.0], [0.188, 6.492, -12.707], [-1.77, 2.22, -11.552], [0.03, 4.224, -11.377], [0.716, 2.034, -10.862], [2.31, 4.502, -10.063], [-2.259, 4.234, -10.026], [0.033, 4.424, -8.626], [-0.015, 8.678, -8.356], [0.006, 2.235, -6.991], [-0.007, 6.482, -6.915], [-2.185, 2.185, -5.408], [2.185, 2.185, -5.408], [-2.185, 4.37, -3.863], [2.185, 4.37, -3.863], [0.0, 0.0, -2.318], [0.0, 4.37, -2.318], [0.0, 2.185, -0.772], [0.0, 6.555, -0.772], [2.185, 6.555, 0.772], [2.185, 2.185, 0.772], [-2.185, 4.37, 2.318], [2.185, 4.37, 2.318], [0.0, 0.0, 3.863], [0.0, 4.37, 3.863], [0.0, 2.185, 5.408], [0.0, 6.555, 5.408], [-2.195, 2.168, 6.963], [2.194, 2.167, 6.964], [-1.956, 4.348, 8.507], [1.941, 4.351, 8.506], [-0.01, 0.357, 9.555], [-0.014, 6.7, 11.387], [-2.141, 4.532, 11.489], [2.098, 4.51, 11.495], [0.0, 2.108, 11.631], [2.094, 2.365, 12.965], [-2.089, 2.384, 12.887], [-0.028, 4.119, 13.024], [-0.057, -0.041, 13.137], [-2.227, 4.422, 14.476], [2.133, 4.416, 14.487], [0.036, 6.423, 14.449], [-0.041, 2.125, 14.58], [2.128, 6.742, 16.057], [2.303, 2.247, 15.864], [4.292, 4.146, 15.877], [-0.207, 4.323, 16.056], [-0.156, 2.307, 17.5], [-0.052, 6.547, 17.408], [-2.372, 4.524, 17.532], [2.148, 4.395, 17.456], [-0.048, 4.481, 18.944], [4.217, 4.811, 19.089], [1.732, 2.324, 19.089], [2.055, 6.57, 18.949]]}}, {"contact_face": "(110)", "contact_strains_percent": [1.9, -3.9], "area_angstrom2": 76.4, "formula": "Al31Ga19Ni41Sb28Zr22", "electron_barrier_eV": 0.73, "hole_barrier_eV": 0.84, "interface_energy_J_per_m2": 0.63, "rough_electron_barriers_at_the_semiconductors_upper_and_lower_faces_from_the_field_in_its_middle_eV": [0.84, 0.62], "depth_of_the_deepest_atom_whose_bonding_differs_from_the_bulks_angstrom": 4.5, "k_mesh": [4, 2, 1], "largest_force_eV_per_angstrom": 0.117, "relaxation_settled": true, "thickest_mixed_layer_angstrom": 0.6, "contact_atoms": 82, "contact_atoms_over_3.6_angstrom_from_the_semiconductors": 53, "structure_from_the_learned_potential": {"lattice_angstrom": [[4.37, 4.37, 0.0], [-8.74, 8.74, 0.0], [-0.892, -4.351, 37.333]], "species": ["Ga", "Zr", "Zr", "Zr", "Ga", "Ga", "Ni", "Ni", "Ni", "Ni", "Ni", "Ni", "Ga", "Ga", "Ni", "Ni", "Ni", "Ni", "Ga", "Ni", "Ni", "Zr", "Zr", "Zr", "Zr", "Al", "Al", "Al", "Sb", "Sb", "Sb", "Sb", "Al", "Al", "Al", "Al", "Sb", "Sb", "Sb", "Sb", "Al", "Al", "Al", "Al", "Sb", "Sb", "Sb", "Sb", "Al", "Al", "Al", "Al", "Sb", "Sb", "Sb", "Sb", "Al", "Al", "Al", "Al", "Sb", "Sb", "Sb", "Sb", "Al", "Al", "Al", "Al", "Sb", "Sb", "Sb", "Sb", "Al", "Al", "Al", "Al", "Sb", "Sb", "Sb", "Sb", "Al", "Al", "Zr", "Zr", "Zr", "Ni", "Ni", "Ni", "Al", "Ga", "Al", "Ni", "Ni", "Ni", "Ni", "Ni", "Ni", "Ni", "Zr", "Ni", "Ga", "Ga", "Ga", "Zr", "Zr", "Zr", "Zr", "Zr", "Ni", "Ni", "Ni", "Ga", "Ga", "Ga", "Ni", "Ni", "Ni", "Zr", "Zr", "Zr", "Ni", "Ni", "Ni", "Ga", "Ga", "Ga", "Ni", "Ni", "Ni", "Zr", "Zr", "Zr", "Ni", "Ni", "Ni", "Ga", "Ga", "Ga", "Ni", "Ni", "Ni"], "cartesian_positions_angstrom": [[-2.113, 10.984, -15.581], [-1.6, 5.768, -15.5], [1.427, 2.838, -15.437], [-4.35, 8.745, -15.53], [3.565, 5.083, -15.112], [-3.603, 3.628, -15.169], [-4.535, 11.443, -15.394], [-7.108, 8.904, -14.962], [-1.642, 8.53, -15.36], [-4.207, 5.998, -14.936], [1.177, 5.587, -15.29], [-1.269, 3.108, -14.96], [-5.687, 10.221, -13.498], [-2.915, 7.394, -13.484], [-3.102, 10.033, -13.479], [-5.587, 7.489, -13.372], [-0.426, 6.726, -13.419], [0.353, 1.964, -13.313], [-0.009, 4.388, -13.358], [-2.355, 4.884, -13.083], [2.268, 3.838, -13.052], [-3.864, 12.538, -12.815], [-0.593, 9.226, -12.83], [2.121, 6.531, -12.747], [-4.374, 8.765, -11.552], [1.652, 2.128, -11.404], [-1.559, 6.548, -11.422], [-2.178, 10.926, -11.292], [-2.216, 4.168, -10.346], [2.185, 4.548, -10.326], [-2.003, 8.675, -9.776], [-6.719, 8.762, -9.733], [-0.015, 4.371, -8.723], [-4.107, 4.332, -8.421], [4.096, 4.421, -8.42], [-4.354, 8.741, -8.382], [-0.022, 2.274, -6.994], [0.02, 6.471, -6.997], [-4.344, 6.53, -6.933], [-4.39, 10.957, -6.937], [-2.185, 10.925, -5.408], [2.185, 2.185, -5.408], [-2.185, 2.185, -5.408], [-2.185, 6.555, -5.408], [-6.555, 8.74, -3.863], [2.185, 4.37, -3.863], [-2.185, 4.37, -3.863], [-2.185, 8.74, -3.863], [0.0, 8.74, -2.318], [-4.37, 8.74, -2.318], [0.0, 0.0, -2.318], [0.0, 4.37, -2.318], [-4.37, 6.555, -0.772], [-4.37, 10.925, -0.772], [0.0, 2.185, -0.772], [0.0, 6.555, -0.772], [-2.185, 2.185, 0.772], [-2.185, 6.555, 0.772], [-2.185, 10.925, 0.772], [2.185, 2.185, 0.772], [-2.185, 4.37, 2.318], [-2.185, 8.74, 2.318], [-6.555, 8.74, 2.318], [2.185, 4.37, 2.318], [0.0, 0.0, 3.863], [0.0, 4.37, 3.863], [-4.37, 4.37, 3.863], [-4.37, 8.74, 3.863], [0.0, 2.185, 5.408], [0.0, 6.555, 5.408], [-4.37, 6.555, 5.408], [-4.37, 10.925, 5.408], [-2.209, 10.88, 7.031], [2.185, 2.289, 7.009], [-2.195, 2.19, 6.873], [-2.17, 6.494, 6.904], [-2.075, 4.297, 8.424], [-6.052, 8.821, 8.506], [-2.184, 8.577, 8.55], [2.215, 4.578, 8.617], [-4.001, 11.938, 9.189], [-4.275, 5.31, 9.832], [1.705, 2.432, 10.566], [-4.155, 8.28, 10.777], [-1.352, 5.591, 10.861], [-6.948, 8.605, 10.99], [-1.446, 8.182, 11.022], [1.281, 5.089, 11.075], [3.788, 4.863, 11.084], [1.05, 7.532, 11.127], [-2.046, 10.654, 11.13], [-0.866, 2.99, 11.231], [-4.445, 10.959, 11.212], [2.565, 3.469, 12.664], [0.716, 1.623, 12.924], [-3.06, 9.442, 12.936], [-0.223, 6.554, 12.989], [-2.098, 4.525, 13.174], [-4.637, 4.942, 12.98], [-5.192, 7.488, 13.161], [-2.622, 7.067, 13.106], [-5.63, 9.819, 13.026], [0.262, 4.082, 13.116], [-1.938, 1.792, 13.274], [-7.926, 7.719, 13.296], [-3.985, 8.604, 15.288], [1.921, 2.784, 15.154], [-1.107, 5.693, 15.318], [1.516, 5.378, 15.61], [-1.371, 8.305, 14.972], [-4.24, 11.219, 15.687], [-3.288, 3.449, 15.315], [-6.212, 6.368, 15.284], [-0.366, 0.565, 15.454], [-3.758, 5.922, 15.367], [-6.621, 8.852, 15.318], [-0.771, 3.066, 15.318], [-7.596, 7.922, 17.669], [-1.758, 2.044, 17.618], [-4.919, 4.77, 17.408], [-2.246, 4.603, 17.447], [-5.048, 7.461, 17.355], [0.857, 1.783, 17.199], [-2.696, 6.978, 17.529], [-5.529, 9.989, 17.457], [0.316, 4.127, 17.442], [-3.141, 9.517, 17.672], [2.801, 3.717, 17.574], [-0.162, 6.527, 17.658], [1.56, 2.482, 19.803], [-1.192, 5.344, 19.816], [-4.344, 8.446, 19.798], [-1.656, 8.014, 19.462], [-4.501, 11.046, 19.444], [1.392, 5.163, 19.382], [-6.365, 6.154, 19.704], [-0.621, 0.304, 19.817], [-3.491, 3.314, 19.666], [-6.982, 8.549, 20.171], [-1.127, 2.688, 20.114], [-3.889, 5.764, 19.635]]}, "structure_relaxed_in_r2scan": {"lattice_angstrom": [[4.37, 4.37, 0.0], [-8.74, 8.74, 0.0], [-0.855, -4.333, 37.281]], "species": ["Ga", "Zr", "Zr", "Zr", "Ga", "Ga", "Ni", "Ni", "Ni", "Ni", "Ni", "Ni", "Ga", "Ga", "Ni", "Ni", "Ni", "Ni", "Ga", "Ni", "Ni", "Zr", "Zr", "Zr", "Zr", "Al", "Al", "Al", "Sb", "Sb", "Sb", "Sb", "Al", "Al", "Al", "Al", "Sb", "Sb", "Sb", "Sb", "Al", "Al", "Al", "Al", "Sb", "Sb", "Sb", "Sb", "Al", "Al", "Al", "Al", "Sb", "Sb", "Sb", "Sb", "Al", "Al", "Al", "Al", "Sb", "Sb", "Sb", "Sb", "Al", "Al", "Al", "Al", "Sb", "Sb", "Sb", "Sb", "Al", "Al", "Al", "Al", "Sb", "Sb", "Sb", "Sb", "Al", "Al", "Zr", "Zr", "Zr", "Ni", "Ni", "Ni", "Al", "Ga", "Al", "Ni", "Ni", "Ni", "Ni", "Ni", "Ni", "Ni", "Zr", "Ni", "Ga", "Ga", "Ga", "Zr", "Zr", "Zr", "Zr", "Zr", "Ni", "Ni", "Ni", "Ga", "Ga", "Ga", "Ni", "Ni", "Ni", "Zr", "Zr", "Zr", "Ni", "Ni", "Ni", "Ga", "Ga", "Ga", "Ni", "Ni", "Ni", "Zr", "Zr", "Zr", "Ni", "Ni", "Ni", "Ga", "Ga", "Ga", "Ni", "Ni", "Ni"], "cartesian_positions_angstrom": [[-2.1, 11.019, -15.593], [-1.623, 5.739, -15.51], [1.388, 2.802, -15.453], [-4.362, 8.76, -15.548], [3.546, 5.069, -15.055], [-3.608, 3.638, -15.15], [-4.546, 11.447, -15.408], [-7.146, 8.862, -14.827], [-1.648, 8.55, -15.358], [-4.23, 6.01, -14.89], [1.166, 5.607, -15.325], [-1.274, 3.101, -14.942], [-5.655, 10.225, -13.529], [-2.921, 7.418, -13.503], [-3.089, 10.055, -13.497], [-5.59, 7.487, -13.342], [-0.408, 6.702, -13.421], [0.324, 1.982, -13.262], [-0.018, 4.392, -13.374], [-2.361, 4.909, -13.087], [2.22, 3.785, -13.067], [-3.974, 12.538, -12.718], [-0.576, 9.2, -12.811], [2.114, 6.511, -12.736], [-4.362, 8.806, -11.578], [1.745, 2.07, -11.419], [-1.595, 6.572, -11.447], [-2.185, 10.931, -11.31], [-2.211, 4.174, -10.375], [2.19, 4.52, -10.343], [-1.985, 8.691, -9.797], [-6.692, 8.721, -9.729], [-0.006, 4.368, -8.752], [-4.087, 4.34, -8.436], [4.096, 4.417, -8.434], [-4.331, 8.746, -8.375], [-0.02, 2.273, -6.99], [0.018, 6.476, -6.998], [-4.341, 6.529, -6.928], [-4.388, 10.962, -6.929], [-2.185, 10.925, -5.408], [2.185, 2.185, -5.408], [-2.185, 2.185, -5.408], [-2.185, 6.555, -5.408], [-6.555, 8.74, -3.863], [2.185, 4.37, -3.863], [-2.185, 4.37, -3.863], [-2.185, 8.74, -3.863], [0.0, 8.74, -2.318], [-4.37, 8.74, -2.318], [0.0, 0.0, -2.318], [0.0, 4.37, -2.318], [-4.37, 6.555, -0.772], [-4.37, 10.925, -0.772], [0.0, 2.185, -0.772], [0.0, 6.555, -0.772], [-2.185, 2.185, 0.772], [-2.185, 6.555, 0.772], [-2.185, 10.925, 0.772], [2.185, 2.185, 0.772], [-2.185, 4.37, 2.318], [-2.185, 8.74, 2.318], [-6.555, 8.74, 2.318], [2.185, 4.37, 2.318], [0.0, 0.0, 3.863], [0.0, 4.37, 3.863], [-4.37, 4.37, 3.863], [-4.37, 8.74, 3.863], [0.0, 2.185, 5.408], [0.0, 6.555, 5.408], [-4.37, 6.555, 5.408], [-4.37, 10.925, 5.408], [-2.206, 10.893, 7.056], [2.174, 2.285, 7.035], [-2.195, 2.19, 6.893], [-2.165, 6.51, 6.912], [-2.054, 4.318, 8.413], [-6.08, 8.82, 8.544], [-2.144, 8.589, 8.556], [2.189, 4.565, 8.64], [-4.032, 11.846, 9.181], [-4.268, 5.33, 9.837], [1.781, 2.373, 10.568], [-4.156, 8.317, 10.781], [-1.313, 5.601, 10.848], [-6.99, 8.56, 11.009], [-1.446, 8.208, 11.035], [1.299, 5.13, 11.061], [3.802, 4.848, 11.104], [1.053, 7.566, 11.151], [-2.032, 10.647, 11.148], [-0.861, 2.966, 11.242], [-4.418, 10.961, 11.24], [2.555, 3.473, 12.657], [0.714, 1.63, 12.95], [-3.041, 9.438, 12.964], [-0.217, 6.554, 13.005], [-2.094, 4.534, 13.151], [-4.626, 4.963, 13.0], [-5.204, 7.494, 13.148], [-2.621, 7.06, 13.081], [-5.622, 9.837, 13.04], [0.274, 4.104, 13.134], [-1.937, 1.795, 13.282], [-7.922, 7.712, 13.312], [-4.003, 8.561, 15.297], [1.898, 2.781, 15.149], [-1.12, 5.666, 15.324], [1.481, 5.351, 15.617], [-1.396, 8.272, 14.936], [-4.274, 11.172, 15.688], [-3.307, 3.43, 15.303], [-6.229, 6.34, 15.286], [-0.387, 0.545, 15.427], [-3.767, 5.887, 15.39], [-6.602, 8.87, 15.261], [-0.766, 3.063, 15.294], [-7.579, 7.918, 17.609], [-1.762, 2.059, 17.576], [-4.925, 4.753, 17.406], [-2.277, 4.601, 17.525], [-5.044, 7.413, 17.486], [0.845, 1.758, 17.198], [-2.671, 6.997, 17.45], [-5.55, 9.96, 17.464], [0.283, 4.099, 17.46], [-3.14, 9.503, 17.654], [2.792, 3.722, 17.554], [-0.167, 6.524, 17.649], [1.582, 2.513, 19.784], [-1.164, 5.368, 19.814], [-4.312, 8.502, 19.827], [-1.705, 7.971, 19.465], [-4.493, 11.068, 19.38], [1.399, 5.178, 19.335], [-6.324, 6.202, 19.641], [-0.597, 0.33, 19.759], [-3.467, 3.352, 19.628], [-6.97, 8.576, 20.15], [-1.111, 2.722, 20.075], [-3.81, 5.871, 19.534]]}}], "notes_on_the_results": {"notes": ["in 1 of its 2 cells the two crystals have mixed, so the interface isn't abrupt: the barrier there is that of the mixed layer found, and not of the contact's own crystal and face, and the interface energy includes the heat of that reaction, as far as this thin cell and short search let it go", "the search could add or remove atoms at the chemical potentials given, as if from a reservoir, and the interface energy includes what that gained; had the two crystals been their only source, with pure elements left over, the same cells would give 1.03 J/m², or less if those elements reacted in turn"]}, "run_times": ["structure search with the learned potential PET-MAD, 2 runs (66 to 141 atoms): 568 to 931 s each on 16 vCPUs (AMD EPYC).", "r²SCAN relaxation in our DFT code, 2 runs (66 to 141 atoms): 41 to 158 s each on 16 vCPUs (AMD EPYC).", "r²SCAN single point in our DFT code (66 atoms): 167 s on 16 vCPUs (AMD EPYC).", "r²SCAN single point in our DFT code (141 atoms): 330 s on 16 vCPUs (Intel Xeon)."]}